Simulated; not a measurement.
{"formula": "PbCu3V2O8Cl2", "space_group": "Ibam", "property": "band gap", "method": {"name": "HSE06, without phonons or spin–orbit coupling, but for the values that name the coupling", "program": "dft", "known_error": "In our tests on nine magnetic oxides of copper, HSE06's gap was always wider than the measured one, by 1.4 eV on average."}, "notes": ["Whether the gap is direct is judged in the zone of the magnetic cell, which is twice as large as the crystal's primitive cell and folds its bands.", "Excitations within a partly filled d shell can absorb light far below this gap.", "That is with the moments along c, and is only an estimate, since a magnet's band edges may be other states in the two methods.", "The remaining notes are on the crystal's structure and ground state.", "r²SCAN can choose the wrong magnetic order, or give one to a crystal that really has none."], "caution": "The crystal's structure or ground state is in some doubt; see the notes after the results.", "structure": {"cell": {"a": 8.927, "b": 11.133, "c": 9.29}, "sites": [["Pb", "4a", 0, 0, 0.25], ["Cu", "4d", 0.5, 0, 0], ["Cu", "8j", 0.2495, 0.3294, 0], ["V", "8g", 0, 0.2955, 0.25], ["O", "16k", 0.098, 0.3897, 0.1343], ["O", "16k", 0.1145, 0.2023, 0.3433], ["Cl", "8j", 0.1875, 0.0842, 0]], "relaxed_in": "r²SCAN", "starting_structure": "a measured one from the Crystallography Open Database"}, "values": {"band_gap_eV": 2.76, "gap_type": "indirect, but nearly direct", "least_direct_gap_eV": 2.79, "band_gap_with_spin_orbit_eV": 2.75, "sizes_of_the_largest_moments_within_atomic_spheres_μB": {"Cu": 0.76}}, "ground_state": {"method": "r²SCAN", "program": "dft", "energy_above_hull_meV_per_atom": 0, "band_gap_eV": 0.94, "band_gap_with_spin_orbit_eV": 0.93, "magnetic_order": "antiferromagnetic"}, "notes_on_the_results": {"notes": ["The gap with spin–orbit coupling is HSE06's, less the 0.01 eV that the coupling takes from the gap in r²SCAN on this structure.", "The remaining notes are on the crystal's structure and ground state.", "Learned potentials relaxed some other structures of this formula and put them higher, and DFT didn't calculate them, so one may still be lower."]}, "run_times": {"this_property": ["HSE06 single point with band energies (64 atoms, 4 k-points, bands at 4 k-points, spin-polarised): 1.8 min on 32 vCPUs (AMD EPYC)."]}}